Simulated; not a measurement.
{"formula": "Hf2ZrTaN4", "space_group": "P2/m", "property": "orbital make-up of the electronic states", "method": {"name": "r²SCAN, with Löwdin's projections of the states", "program": "our DFT code", "known_error": "In our tests on 61 crystals, our DFT code and VASP agreed within 0.05 eV on a centre and 1 point on a share nine times in ten, but another choice of orbitals often changes a share by 10 to 60% of itself, and typically moves a centre by 0.1 eV, or by 0.3 for an early metal's d and 0.7 for a metal's p."}, "notes": ["Our DFT code projects the states on free atoms' orbitals, made orthogonal by Löwdin's method, and our own script averages over energy, so counts and shares are approximate.", "A shell's centre is the mean energy of the middle 80% of its filled states, over all its element's atoms, and its marks are the means around their 10% and 90% points. Its count includes its share of the bonds, so a formally empty shell has one too.", "What a shell has below the lowest energy that is counted, as in the 2s bands of N, O and F, is left out, so its count can be short.", "Energies are from the Fermi level, and states are counted down to −12 eV. A shell may have gaps between its marks, so its centre is a mean and needn't be a level. Weight in a distant band can pull a mark far out, and the centre too.", "Densities of states are of both spins, and are converged to about 5%, except beside narrow peaks and in dips. Those at the Fermi level are averaged over about 0.1 eV, so beside a steep edge they take in its tail.", "The rest of the states lies in shells that aren't named, such as most elements' outer s, or in no orbital, as between the atoms. Most metals' empty p shells aren't projected on, so their neighbours' counts and shares take in part of that weight.", "These states are calculated without spin–orbit coupling, which would split Hf 5d and Ta 5d."], "values": {"filled_shells": {"Hf 5d": {"electrons_per_atom": 2.4, "centre_eV": -5.1, "lower_mark_eV": -7.8, "upper_mark_eV": -0.8}, "Zr 4d": {"electrons_per_atom": 2.6, "centre_eV": -4.35, "lower_mark_eV": -7.5, "upper_mark_eV": -0.5}, "Ta 5d": {"electrons_per_atom": 3.4, "centre_eV": -4.11, "lower_mark_eV": -7.4, "upper_mark_eV": -0.4}, "N 2p": {"electrons_per_atom": 4.1, "centre_eV": -6.04, "lower_mark_eV": -7.8, "upper_mark_eV": -3.9}}, "states_at_the_fermi_level_per_eV_per_atom": 0.34, "mean_states_per_eV_per_atom_in_ranges_from_the_fermi_level": {"−1.5 to 0 eV": 0.26, "−0.3 to 0 eV": 0.33, "0 to 0.3 eV": 0.35, "0 to 1.5 eV": 0.36}, "shares_at_the_fermi_level_percent": {"Ta 5d": 32, "Hf 5d": 26, "Zr 4d": 20, "N 2p": 17, "the rest": 5}, "states_at_the_fermi_level_per_eV_per_atom_of_its_element": {"Hf 5d": 0.36, "Zr 4d": 0.54, "Ta 5d": 0.88, "N 2p": 0.12}}, "structure": {"cell": {"a": 5.507, "b": 3.182, "c": 5.536, "beta": 109.42}, "sites": [["Hf", "1a", 0, 0, 0], ["Hf", "1e", 0.5, 0.5, 0], ["Zr", "1f", 0, 0.5, 0.5], ["Ta", "1g", 0.5, 0, 0.5], ["N", "2m", 0.2563, 0, 0.7581], ["N", "2n", 0.2528, 0.5, 0.2459]], "relaxed_in": "r²SCAN", "starting_structure": "a calculated one from the Alexandria database"}, "ground_state": {"method": "r²SCAN", "program": "our DFT code", "energy_above_hull_meV_per_atom": 128, "magnetic_order": "none"}, "notes_on_the_results": {"notes": ["Within 1.5 eV of the Fermi level the density of states, per eV and atom and averaged over about 0.1 eV, is highest (0.43) at the upper end of that range. Within 1.5 eV of the Fermi level it is lowest (0.20) at the lower end of that range."]}, "run_times": {"this_property": ["Our DFT code, r²SCAN single point with density of states (8 atoms, 539 k-points, 3,549-point k-mesh for the density of states): 20 s on 16 vCPUs (AMD EPYC)."]}}